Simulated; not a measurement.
{"formula": "ScGa2MoO6", "space_group": "C2/c", "property": "a calculation that gave no result", "of": {"calculation": "magnetocrystalline anisotropy", "settings": {"functional": "r2SCAN", "self-consistent": false}}, "method": {"name": "magnetocrystalline anisotropy, for the crystal as relaxed in r²SCAN+U (U = 2.7 eV on Mo)", "program": "dft"}, "notes": ["The remaining notes are on the crystal's structure and ground state.", "The gap in r²SCAN+U may be too narrow, but a U on Mo or W can also open a gap in a crystal that is really a metal.", "r²SCAN+U can choose the wrong magnetic order, or give one to a crystal that really has none."], "structure": {"cell": {"a": 9.707, "b": 9.162, "c": 5.419, "beta": 100.09}, "sites": [["Sc", "4e", 0, 0.0979, 0.25], ["Ga", "8f", 0.1907, 0.4101, 0.3021], ["Mo", "4e", 0, 0.729, 0.25], ["O", "8f", 0.1135, 0.0892, 0.6226], ["O", "8f", 0.1161, 0.2536, 0.1195], ["O", "8f", 0.1355, 0.4249, 0.6126]], "relaxed_in": "r²SCAN+U (U = 2.7 eV on Mo)", "starting_structure": "a calculated one from the Alexandria database"}, "ground_state": {"method": "r²SCAN+U", "program": "dft", "energy_above_hull_meV_per_atom": 13, "magnetic_order": "antiferromagnetic"}, "notes_on_the_results": {"notes": ["The anisotropy is not settled, since second variation couldn't be solved, and self-consistent runs alone aren't made for an order of so low a symmetry. The finest k-mesh has 50 points, with a smearing of 0.05 eV."]}, "run_times": {"this_calculation": ["r²SCAN single point with force-theorem magnetic anisotropy, stopped by an error (20 atoms, 50 k-points, spin-polarised): 59 s on 16 vCPUs (AMD EPYC).", "r²SCAN single point (20 atoms, 50 k-points, spin-polarised): 62 s on 4 vCPUs (AMD EPYC).", "pymatgen, Ewald sums of magnetic dipoles: 1 s on 4 vCPUs (Intel Xeon).", "Together these used 20 vCPU-minutes."]}}